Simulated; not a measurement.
{"formula": "BaDy2CoO5", "space_group": "Pnma", "property": "band gap", "method": {"name": "HSE06, without phonons or spin–orbit coupling", "program": "our DFT code", "known_error": "In our tests on 44 magnetic insulators of 3d metals, HSE06 missed the measured gap, mostly an edge of absorption, by 0.7 eV on average, and was usually too wide."}, "notes": ["Whether the gap is direct is judged in the zone of the magnetic cell, which is twice as large as the crystal's primitive cell and folds its bands.", "Real 4f levels can lie within the gap, and absorb light below it.", "Excitations within a partly filled d shell can absorb light far below this gap.", "The remaining notes are on the crystal's structure and ground state.", "Dy is calculated as trivalent, with its 4f electrons held in the core, so their moment and levels are left out. Its PAW file is pslibrary's, regenerated with an added f projector that was set by agreement with VASP.", "r²SCAN+U can choose the wrong magnetic order, or give one to a crystal that really has none."], "values": {"band_gap_eV": 3.85, "gap_type": "direct", "least_direct_gap_eV": 3.85, "sizes_of_the_largest_moments_within_atomic_spheres_μB": {"Co": 2.52}}, "structure": {"cell": {"a": 12.277, "b": 5.713, "c": 7.062}, "sites": [["Ba", "4c", 0.099, 0.25, 0.0786], ["Dy", "4c", 0.2082, 0.25, 0.6208], ["Dy", "4c", 0.4256, 0.25, 0.9013], ["Co", "4c", 0.3469, 0.25, 0.307], ["O", "4c", 0.3981, 0.25, 0.5756], ["O", "8d", 0.0654, 0.5037, 0.6672], ["O", "8d", 0.2248, 0.0016, 0.3608]], "relaxed_in": "r²SCAN+U (U = 2.3 eV on Co)", "starting_structure": "a calculated one from the Materials Project"}, "ground_state": {"method": "r²SCAN+U", "program": "our DFT code", "energy_above_hull_meV_per_atom": 0, "band_gap_eV": 2.9, "magnetic_order_without_4f_moments": "antiferromagnetic"}, "run_times": {"this_property": ["Our DFT code, HSE06 single point with band energies (72 atoms, 4 k-points, bands at 5 k-points, spin-polarised): 61 min on 32 vCPUs (AMD EPYC)."]}}